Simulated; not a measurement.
{"formula": "LaY7O12", "space_group": "C2/c", "property": "point defect", "of": {"defect": "Y vacancy", "site": ["Y", "4e", 0, 0.7151, 0.25]}, "method": {"name": "HSE06 supercell at one k-point, with the atoms held where r²SCAN left them after a search in PBEsol, and corrected for its size", "program": "VASP 6.6.1, with our DFT code for the band gap and the permittivities, and pydefect 0.10.1 for the correction", "known_error": "This sort of defect wasn't checked systematically, but donors' levels deeper than 0.1 eV were 0.3 eV from measured ones on average, and anion vacancies' 0.5 eV; it binds localised holes less deeply than our study in r²SCAN, by up to 2 eV in the widest gaps."}, "notes": ["The remaining notes are on the crystal's structure and ground state.", "The gap in r²SCAN is typically 20 to 30% too narrow, by our tests."], "caution": "Some of these results are doubtful; see the notes after them.", "values": {"stable_charges": null, "transition_levels": null}, "structure": {"cell": {"a": 15.083, "b": 10.706, "c": 10.697, "beta": 134.75}, "sites": [["La", "4a", 0, 0, 0], ["Y", "4b", 0, 0.5, 0], ["Y", "4e", 0, 0.2235, 0.25], ["Y", "4e", 0, 0.7151, 0.25], ["Y", "8f", 0.2194, 0.2513, 0.721], ["Y", "8f", 0.2463, 0.4982, 0.5269], ["O", "8f", 0.0967, 0.3718, 0.4577], ["O", "8f", 0.1067, 0.1333, 0.7555], ["O", "8f", 0.1278, 0.3584, 0.0296], ["O", "8f", 0.1333, 0.1453, 0.2381], ["O", "8f", 0.1407, 0.404, 0.7699], ["O", "8f", 0.1463, 0.107, 0.5146]], "relaxed_in": "r²SCAN", "starting_structure": "an ordered model of a disordered alloy, made by putting other elements into a structure from the Materials Project or the Crystallography Open Database and relaxing it with the learned potential PET-OMat"}, "ground_state": {"method": "r²SCAN", "program": "our DFT code", "energy_above_hull_meV_per_atom": 13, "magnetic_order": "none"}, "notes_on_the_results": {"notes": ["Charges from +3 to −3 were calculated, in a supercell of 80 atoms whose images lie 10.7 Å apart. There, at one mean-value k-point, away from Γ, VASP relaxed 55 defect structures with PBEsol, and then, with r²SCAN, the best at each charge that the defect held. A relaxation stops, often at its first step in the second functional, once it is predicted to gain under 4 meV more in the first or 8 meV in the second, and that gain is counted. One that runs out of steps may have up to 50 meV left. The size correction (after Kumagai and Oba) uses a static permittivity of 13.7 to 13.8 by axis. Of three sites it is on the one that is lowest at a charge of −3, by 0.01 and 0.33 eV in PBEsol. Its other charges were started only there, and on another site its levels may differ. Of the five sites that Y has, only three were calculated.", "VASP then ran HSE06 on eight of the defect's structures and on the perfect cell, with the atoms held. Those are the states that were stable in r²SCAN or might become so, and the hybrid hasn't tested any other charge. The valence-band top is the perfect cell's highest level, moved by r²SCAN's step from its k-point to the true top, and the gap of 5.6 eV is HSE06's by our DFT code.", "Its levels in HSE06 aren't settled, since not every run finished soundly.", "Counting from the valence-band top, the study from r²SCAN's energies, in the same gap, has (+3/+2) at 0.54 eV; (+2/+1) at 0.78 eV; (+1/0) at 1.16 eV; (0/−2) unsettled at 1.50 eV; (−2/−3) at 1.82 eV. That study's energy at a charge of −2 isn't plain r²SCAN's, whose self-interaction tends to spread a carrier. The trapped hole's energy is taken from its orbital, as calculated in the same structure without that carrier.", "These further numbers aren't settled. By HSE06's own states, at +3, +1, 0, −1, −2 and −3, (+3/+1) lies 0.73 eV above the valence-band top, (+1/0) lies 1.24 eV above the valence-band top, the metastable (−2/−3) lies 1.50 eV above the valence-band top, (0/−1) lies 1.67 eV above the valence-band top and (−1/−3) lies 1.71 eV above the valence-band top."]}, "run_times": {"this_property": ["Our DFT code, r²SCAN single point (40 atoms, 24 k-points): 9 s on 16 vCPUs (AMD EPYC).", "Our DFT code, HSE06 single point with band energies (40 atoms, 2×2×2 k-mesh, bands at 3 k-points): 4.6 min on 16 vCPUs (AMD EPYC).", "Our DFT code, r²SCAN single point with band energies (40 atoms, 32 k-points, bands at 4 k-points): 17 s on 16 vCPUs (AMD EPYC).", "Our DFT code, r²SCAN DFPT Γ-point phonons, permittivity and Born charges with their ground state (40 atoms, 24 k-points, further k-points of its own for the field's response): 3.0 min on 16 vCPUs (AMD EPYC).", "pydefect, finite-size charge corrections, 76 runs: 2 to 7 s each on 4 vCPUs, summing to 3.5 min.", "Its runs, timed or not, include those on the perfect crystal, and the semilocal search for the defect's structures."]}}